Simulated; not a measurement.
{"series": "Ions by the loss of H from MH(vinyl)3, in the gas", "what_changes": "the central atom, M", "about": "These values are gathered from the members' own records, and the series may have further members that aren't given here. A pair of members is compared in the methods that have both. The methods disagree on it if two put it in opposite orders, each by more than any stated margin, and it's otherwise too close to tell if one is within that margin. Signs are counted likewise. A percentage is null where the mean size is within the margin. Agreement between methods doesn't show that they're right.", "quantities": [{"quantity": "the threshold at 0 K of dissociative attachment, with the electron on what is lost, in eV", "methods_and_checks": ["A threshold is the least energy that an electron has to bring for the parts at rest, with no barrier or resonance calculated, and a negative one means that the step gives out energy. Single points in PySCF, in a triple-zeta basis with diffuse functions (quadruple zeta for CCSD(T)), on ωB97X-D3(BJ) structures, with a shared spin–orbit shift and, unless the value is vertical, zero-point energy. A member may never have been made. Each ion has the lowest form that any start reached. Other isomers weren't searched for, and may lie lower. Thresholds of attachment aren't checked against measurements."], "members": [{"member": "e⁻ + TiH(vinyl)3 → Ti(vinyl)3 + H⁻", "note": "TiH(vinyl)3 has 3 further Ti–C contacts at a bonding distance (2.35 Å) and 3 further Ti–H contacts at a bonding distance (2.07 Å). Ti(vinyl)3 has 3 further Ti–C contacts at a bonding distance (2.35, 2.39, 2.43 Å) and 3 further Ti–H contacts at a bonding distance (2.05, 2.13, 2.17 Å).", "ωB97M-V": 1.59, "PBE0-D3(BJ)": 1.8, "r²SCAN-D4": 1.85, "B2GP-PLYP-D3(BJ)": 2.09, "CCSD(T)": 1.88}, {"member": "e⁻ + ZrH(vinyl)3 → Zr(vinyl)3 + H⁻", "note": "ZrH(vinyl)3 has 3 further Zr–C contacts at a bonding distance (2.54 Å) and 3 further Zr–H contacts at a bonding distance (2.25 Å). Zr(vinyl)3 has 3 further Zr–C contacts at a bonding distance (2.49, 2.52, 2.55 Å) and 3 further Zr–H contacts at a bonding distance (2.19, 2.24, 2.29 Å).", "ωB97M-V": 2.25, "PBE0-D3(BJ)": 2.3, "r²SCAN-D4": 2.21, "B2GP-PLYP-D3(BJ)": 2.46, "CCSD(T)": 2.29}, {"member": "e⁻ + HfH(vinyl)3 → Hf(vinyl)3 + H⁻", "note": "HfH(vinyl)3 has 3 further Hf–C contacts at a bonding distance (2.61 Å) and 3 further Hf–H contacts at a bonding distance (2.36, 2.37 Å). Hf(vinyl)3 has 3 further Hf–C contacts at a bonding distance (2.53, 2.55, 2.59 Å) and 3 further Hf–H contacts at a bonding distance (2.25, 2.28, 2.34 Å).", "ωB97M-V": 2.6, "PBE0-D3(BJ)": 2.64, "r²SCAN-D4": 2.54, "B2GP-PLYP-D3(BJ)": 2.79, "CCSD(T)": 2.62}, {"member": "e⁻ + VH(vinyl)3 → V(vinyl)3 + H⁻", "note": "VH(vinyl)3 has 2 further V–C contacts at a bonding distance (2.23, 2.31 Å) and 2 further V–H contacts at a bonding distance (1.90, 2.03 Å). V(vinyl)3 has 2 further V–C contacts at a bonding distance (2.29, 2.31 Å) and 2 further V–H contacts at a bonding distance (2.00, 2.02 Å).", "ωB97M-V": 1.09, "PBE0-D3(BJ)": 1.27, "r²SCAN-D4": 1.42, "B2GP-PLYP-D3(BJ)": 1.57, "CCSD(T)": 1.39}], "agreement": {"margin": 0.05, "all methods": {"on_each_member's_sign": {"agree": 4, "disagree": 0}, "on_each_pair's_order": {"agree": 6, "disagree": 0}}, "PBE0-D3(BJ) against ωB97M-V": {"on_each_member's_sign": {"agree": 4, "disagree": 0}, "on_each_pair's_order": {"agree": 6, "disagree": 0}, "mean_difference": 0.12, "mean_absolute_difference_as_percent_of_the_mean_size": 6.4, "mean_absolute_difference_in_changes_between_members_as_percent_of_their_mean_size": 12.3}, "r²SCAN-D4 against ωB97M-V": {"on_each_member's_sign": {"agree": 4, "disagree": 0}, "on_each_pair's_order": {"agree": 6, "disagree": 0}, "mean_difference": 0.122, "mean_absolute_difference_as_percent_of_the_mean_size": 9.2, "mean_absolute_difference_in_changes_between_members_as_percent_of_their_mean_size": 28.3}, "B2GP-PLYP-D3(BJ) against ωB97M-V": {"on_each_member's_sign": {"agree": 4, "disagree": 0}, "on_each_pair's_order": {"agree": 6, "disagree": 0}, "mean_difference": 0.345, "mean_absolute_difference_as_percent_of_the_mean_size": 18.3, "mean_absolute_difference_in_changes_between_members_as_percent_of_their_mean_size": 23.1}, "CCSD(T) against ωB97M-V": {"on_each_member's_sign": {"agree": 4, "disagree": 0}, "on_each_pair's_order": {"agree": 6, "disagree": 0}, "mean_difference": 0.162, "mean_absolute_difference_as_percent_of_the_mean_size": 8.6, "mean_absolute_difference_in_changes_between_members_as_percent_of_their_mean_size": 21.0}}}, {"quantity": "the threshold at 0 K of dissociative ionisation, in eV", "methods_and_checks": ["A threshold is the least energy that an electron has to bring for the parts at rest, with no barrier or resonance calculated, and a negative one means that the step gives out energy. Single points in PySCF, in a triple-zeta basis with diffuse functions (quadruple zeta for CCSD(T)), on ωB97X-D3(BJ) structures, with a shared spin–orbit shift and, unless the value is vertical, zero-point energy. A member may never have been made. Each ion has the lowest form that any start reached. Other isomers weren't searched for, and may lie lower. The check that follows covers only the members that are marked as within it. On 16 measured thresholds of dissociative ionisation (of halomethanes, three hydrides and three carbonyls), ωB97M-V is off by a mean of 0.25 eV (2.1%), which passes the limit of 3% that was set beforehand, as do its trends."], "members": [{"member": "e⁻ + TiH(vinyl)3 → Ti(vinyl)3⁺ + H + 2 e⁻", "note": "TiH(vinyl)3 has 3 further Ti–C contacts at a bonding distance (2.35 Å) and 3 further Ti–H contacts at a bonding distance (2.07 Å).", "ωB97M-V": 8.59, "PBE0-D3(BJ)": 8.55, "r²SCAN-D4": 8.56, "B2GP-PLYP-D3(BJ)": 8.55, "CCSD(T)": 8.69}, {"member": "e⁻ + ZrH(vinyl)3 → Zr(vinyl)3⁺ (rearranged) + H + 2 e⁻", "note": "ZrH(vinyl)3 has 3 further Zr–C contacts at a bonding distance (2.54 Å) and 3 further Zr–H contacts at a bonding distance (2.25 Å). Zr(vinyl)3⁺ has 1 new C–C contact at a bonding distance (1.45 Å). So this value isn't comparable with an intact ion's.", "ωB97M-V": 8.69, "PBE0-D3(BJ)": 8.31, "r²SCAN-D4": 8.44, "B2GP-PLYP-D3(BJ)": 8.69, "CCSD(T)": 8.88}, {"member": "e⁻ + HfH(vinyl)3 → Hf(vinyl)3⁺ + H + 2 e⁻", "note": "HfH(vinyl)3 has 3 further Hf–C contacts at a bonding distance (2.61 Å) and 3 further Hf–H contacts at a bonding distance (2.36, 2.37 Å).", "ωB97M-V": 8.97, "PBE0-D3(BJ)": 8.88, "r²SCAN-D4": 8.9, "B2GP-PLYP-D3(BJ)": 8.91, "CCSD(T)": 9.03}, {"member": "e⁻ + VH(vinyl)3 → V(vinyl)3⁺ (rearranged) + H + 2 e⁻", "note": "VH(vinyl)3 has 2 further V–C contacts at a bonding distance (2.23, 2.31 Å) and 2 further V–H contacts at a bonding distance (1.90, 2.03 Å). V(vinyl)3⁺ has 1 new V–C contact at a bonding distance (2.23 Å) and 1 new V–H contact at a bonding distance (1.95 Å). So this value isn't comparable with an intact ion's.", "ωB97M-V": 8.48, "PBE0-D3(BJ)": 8.34, "r²SCAN-D4": 8.39, "B2GP-PLYP-D3(BJ)": 8.25, "CCSD(T)": 8.44}], "agreement": {"margin": 0.05, "all methods": {"on_each_member's_sign": {"agree": 4, "disagree": 0}, "on_each_pair's_order": {"agree": 4, "disagree": 1, "too_close_to_tell": 1}}, "PBE0-D3(BJ) against ωB97M-V": {"on_each_member's_sign": {"agree": 4, "disagree": 0}, "on_each_pair's_order": {"agree": 4, "disagree": 1, "too_close_to_tell": 1}, "mean_difference": -0.162, "mean_absolute_difference_as_percent_of_the_mean_size": 1.9, "mean_absolute_difference_in_changes_between_members_as_percent_of_their_mean_size": 68.2}, "r²SCAN-D4 against ωB97M-V": {"on_each_member's_sign": {"agree": 4, "disagree": 0}, "on_each_pair's_order": {"agree": 4, "disagree": 1, "too_close_to_tell": 1}, "mean_difference": -0.11, "mean_absolute_difference_as_percent_of_the_mean_size": 1.3, "mean_absolute_difference_in_changes_between_members_as_percent_of_their_mean_size": 43.3}, "B2GP-PLYP-D3(BJ) against ωB97M-V": {"on_each_member's_sign": {"agree": 4, "disagree": 0}, "on_each_pair's_order": {"agree": 6, "disagree": 0}, "mean_difference": -0.0825, "mean_absolute_difference_as_percent_of_the_mean_size": 1.0, "mean_absolute_difference_in_changes_between_members_as_percent_of_their_mean_size": 45.2}, "CCSD(T) against ωB97M-V": {"on_each_member's_sign": {"agree": 4, "disagree": 0}, "on_each_pair's_order": {"agree": 6, "disagree": 0}, "mean_difference": 0.0775, "mean_absolute_difference_as_percent_of_the_mean_size": 1.1, "mean_absolute_difference_in_changes_between_members_as_percent_of_their_mean_size": 46.5}}}, {"quantity": "the threshold at 0 K of dissociative attachment, with the electron on what remains, in eV", "methods_and_checks": ["A threshold is the least energy that an electron has to bring for the parts at rest, with no barrier or resonance calculated, and a negative one means that the step gives out energy. Single points in PySCF, in a triple-zeta basis with diffuse functions (quadruple zeta for CCSD(T)), on ωB97X-D3(BJ) structures, with a shared spin–orbit shift and, unless the value is vertical, zero-point energy. A member may never have been made. Each ion has the lowest form that any start reached. Other isomers weren't searched for, and may lie lower. Thresholds of attachment aren't checked against measurements."], "members": [{"member": "e⁻ + TiH(vinyl)3 → Ti(vinyl)3⁻ (rearranged) + H", "note": "TiH(vinyl)3 has 3 further Ti–C contacts at a bonding distance (2.35 Å) and 3 further Ti–H contacts at a bonding distance (2.07 Å). Ti(vinyl)3⁻ has 2 stretched or broken Ti–H bonds (3.19, 3.50 Å). So this value isn't comparable with an intact ion's. The methods disagree on the spin of Ti(vinyl)3⁻: the singlet is lower in B2GP-PLYP-D3(BJ), by up to 0.30 eV. The relaxed Ti(vinyl)3⁻ is taken as the triplet in every method. ωB97M-V is 0.40 eV from CCSD(T) for this value, so the main value is unsure. Its own record has more doubts.", "ωB97M-V": 1.75, "PBE0-D3(BJ)": 1.82, "r²SCAN-D4": 2.05, "B2GP-PLYP-D3(BJ)": 2.1, "CCSD(T)": 2.15}, {"member": "e⁻ + ZrH(vinyl)3 → Zr(vinyl)3⁻ (rearranged) + H", "note": "ZrH(vinyl)3 has 3 further Zr–C contacts at a bonding distance (2.54 Å) and 3 further Zr–H contacts at a bonding distance (2.25 Å). Zr(vinyl)3⁻ has 2 stretched or broken Zr–H bonds (2.92, 2.99 Å). So this value isn't comparable with an intact ion's. The methods disagree on the spin of Zr(vinyl)3⁻: the triplet is lower in r²SCAN-D4, by up to 0.02 eV. The relaxed Zr(vinyl)3⁻ is taken as the singlet in every method.", "ωB97M-V": 2.68, "PBE0-D3(BJ)": 2.5, "r²SCAN-D4": 2.5, "B2GP-PLYP-D3(BJ)": 2.46, "CCSD(T)": 2.45}, {"member": "e⁻ + HfH(vinyl)3 → Hf(vinyl)3⁻ + H", "note": "HfH(vinyl)3 has 3 further Hf–C contacts at a bonding distance (2.61 Å) and 3 further Hf–H contacts at a bonding distance (2.36, 2.37 Å).", "ωB97M-V": 3.11, "PBE0-D3(BJ)": 2.91, "r²SCAN-D4": 2.85, "B2GP-PLYP-D3(BJ)": 2.88, "CCSD(T)": 2.86}, {"member": "e⁻ + VH(vinyl)3 → V(vinyl)3⁻ (rearranged) + H", "note": "VH(vinyl)3 has 2 further V–C contacts at a bonding distance (2.23, 2.31 Å) and 2 further V–H contacts at a bonding distance (1.90, 2.03 Å). V(vinyl)3⁻ has 2 stretched or broken V–H bonds (3.18 Å). So this value isn't comparable with an intact ion's. ωB97M-V is 0.40 eV from CCSD(T) for this value, so the main value is unsure. CCSD(T) is unsure, since its triples move it by 0.74 eV for this value.", "ωB97M-V": 0.64, "PBE0-D3(BJ)": 0.67, "r²SCAN-D4": 1.05, "B2GP-PLYP-D3(BJ)": 0.95, "CCSD(T)": 1.03}], "agreement": {"margin": 0.05, "all methods": {"on_each_member's_sign": {"agree": 4, "disagree": 0}, "on_each_pair's_order": {"agree": 6, "disagree": 0}}, "PBE0-D3(BJ) against ωB97M-V": {"on_each_member's_sign": {"agree": 4, "disagree": 0}, "on_each_pair's_order": {"agree": 6, "disagree": 0}, "mean_difference": -0.07, "mean_absolute_difference_as_percent_of_the_mean_size": 5.9, "mean_absolute_difference_in_changes_between_members_as_percent_of_their_mean_size": 12.2}, "r²SCAN-D4 against ωB97M-V": {"on_each_member's_sign": {"agree": 4, "disagree": 0}, "on_each_pair's_order": {"agree": 6, "disagree": 0}, "mean_difference": 0.0675, "mean_absolute_difference_as_percent_of_the_mean_size": 14.1, "mean_absolute_difference_in_changes_between_members_as_percent_of_their_mean_size": 29.9}, "B2GP-PLYP-D3(BJ) against ωB97M-V": {"on_each_member's_sign": {"agree": 4, "disagree": 0}, "on_each_pair's_order": {"agree": 6, "disagree": 0}, "mean_difference": 0.0525, "mean_absolute_difference_as_percent_of_the_mean_size": 13.6, "mean_absolute_difference_in_changes_between_members_as_percent_of_their_mean_size": 27.2}, "CCSD(T) against ωB97M-V": {"on_each_member's_sign": {"agree": 4, "disagree": 0}, "on_each_pair's_order": {"agree": 6, "disagree": 0}, "mean_difference": 0.0775, "mean_absolute_difference_as_percent_of_the_mean_size": 15.5, "mean_absolute_difference_in_changes_between_members_as_percent_of_their_mean_size": 30.8}}}]}